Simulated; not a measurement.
{"step": "AlH3(N(CH3)3)* → AlH2(N(CH3)3)* + H*", "covered_by": "iPr-amd*, 2 in the cell, or 1.1 a nm²", "abbreviations": {"iPr-amd": "N,N'-diisopropylacetamidinate, C8H17N2"}, "face": "θ-CuAl₂(001)", "about": "Part of a network of reactions for the thermal atomic layer deposition of CuAl2 on itself. The slab was cut from the crystal at rev-vdW-DF2's lattice (a = 6.044, c = 4.870 Å), and is 7.1 Å thick, with its lowest 55% of atoms held and Al outermost. In rev-vdW-DF2 it had the lowest surface energy of 29 endings of 9 low-index faces that aren't polar, each in its smallest cell, at chemical potentials midway between those of the film's equilibria with its two neighbouring solids. In rev-vdW-DF2's tests of this slab with Cl, CO and an adatom, a finer k-mesh than the energies' moved an energy of adsorption by up to 0.07 eV (5.8%), a wider cell (where the site was the same) by 0.02 eV (1.8%), and more held layers by 0.10 eV (8.0%), where the percentages are of those energies' mean size. The film is taken to be this form of the crystal, though it may grow in another, or be amorphous.", "method": "Plane-wave PAW DFT in our DFT code. rev-vdW-DF2 made the structures and vibrations, from starts that learned potentials proposed, and r²SCAN+rVV10, optB88-vdW and RPBE are single points on those structures. optB88-vdW is close kin to rev-vdW-DF2, so their agreement shows little. RPBE has no dispersion, so it binds large fragments too weakly, to the slab and to each other. A star marks what is adsorbed. Energies are electronic, with no zero-point energy unless they say so. PET-MAD ran with D3 dispersion. The slab is Al80Cu30, with its lowest 60 atoms held, in a cell of 1.83 nm² by 25 Å, with a dipole correction. Its k-mesh is 2×2 shifted for structures and 3×3 for energies, which are extrapolated from a Gaussian smearing of 0.2 eV. Each energy had a search for lower electronic states. rev-vdW-DF2's also tested for a magnet, and the other methods have spin only where it found one. In a bond or a structure the slab's atoms are marked (s) and the layer's (l), and z is from the slab's highest atom under the layer alone. Atoms count as bonded within 1.22 times the sum of their covalent radii plus 0.1 Å, and hollows of different stacking aren't told apart. Wavenumbers are with the slab held still, so by the reduced mass the stretch of a bond to one of its atoms is too low, by up to about half where that atom is much the lighter. The layer is held still too, so the stretch of a heavy atom's bond to one of its light atoms can be several times too low. The layer's copies are spectators, and whatever the equation names is added to them. Every structure has that same count, which stay whole on the slab but are arranged anew, and its energy is taken against the layer alone, as its own search arranged it, which needn't be the lowest way. What is added can squeeze the spectators into the rest of a small cell, which can cost more than on a wide face at this coverage. Only a metal atom that is added, bare or in a complex, may bond to spectators, and not if one of its ligands is their like. Any other bond to one counts as another species, and so as another step. Whether such a layer would form, or last at a process's temperature, isn't tested here. Each reactant and product is at its lowest found, in a cell of its own with the whole layer. But AlH3(N(CH3)3)* was sought by landing the free molecule, so a lower form may lie behind a barrier. A path may pass through such a form, and the values still count from the given one.", "the_layer_alone_in_rev-vdW-DF2": {"copies_by_their_bonds": {"N to 1 Al (×2)": 2}}, "search": "The learned potential PET-MAD began 18 scans and 40 guesses with the bonds half made, tried tops in 80 further arrangements of the spectators, and refined the lowest. DFT tried 3 of its lowest paths, and a lower one may exist. Moves between sites, of the spectators too, are taken to be faster than the step.", "known_errors": ["Against 15 barriers of small molecules on Ru, Rh, Ir and NiAl, derived from measurements (three are those of functionals that match molecular beams, one of them RPBE), the mean absolute error was 0.41 eV (46% of the mean size) in rev-vdW-DF2, 0.50 (55%) in r²SCAN+rVV10, 0.35 (39%) in optB88-vdW and 0.16 (18%) in RPBE. On average rev-vdW-DF2 put the 7 from the gas 0.56 eV (77%) too low, the 5 splittings on the surface 0.29 eV (31%) too low and the 3 recombinations 0.28 eV (22%) too high. In rev-vdW-DF2, 29 differences between them of over 0.2 eV (0.87 on average) were 58% off, and 86% had the right sign. So rev-vdW-DF2 missed our pass mark (0.2 eV and 25%, with differences under 50% off and 85% right in sign). RPBE met it. Trends between faces are barely tested. No measured case had a halogen, a precursor or a large ligand, or was on Mo or a silicide.", "In all 26 whole reactions that were checked against tabulated enthalpies (of metal halides, carbonyls and RuO₄), all four methods put the way from the gaseous precursor to the film too far uphill, by a mean 1.6 to 1.9 eV a molecule (47% to 57% of the mean size). Their spread doesn't show this error, and how it's shared among the steps is unknown.", "That check is of clean faces. Among spectators only two values were checked, water's binding among O on Ru and CO's barrier to burning among O on Rh (with 0.44 of a layer, against the measured 0.5), and the mean absolute error was 0.18 eV (20% of the mean size) in rev-vdW-DF2, 0.33 (37%) in r²SCAN+rVV10, 0.18 (21%) in optB88-vdW and 0.27 (30%) in RPBE. These are too few for a pass.", "A lower arrangement may exist. A fragment that is no step's reactant has seldom had such a start.", "Of 161 random states and tops on covered faces, a search twice as long from another seed found one lower by over 0.1 eV for 29 (18%), by 1.12 eV at most, and only a higher one for 25. It found one for 1 of the 2 that had none.", "In 14 random cases with no spin in the narrower cells, VASP's r²SCAN+rVV10 gave the saddles' heights over their two ends within 0.008 eV of this program's on average (1.0% of their mean size), and 0.04 eV at worst."], "outcome": "The top is a saddle that was converged on DFT's forces, with a negative curvature along its mode. DFT relaxations from its two sides gave the structures before and after it. Those could stop at 0.05 eV/Å, so either may be a shelf and no true minimum. The saddle's mode hardly changes the reacting Al–H distance, so it's mainly another motion, such as a turn, a slide or an approach to the slab.", "top_above_the_reactants_eV": {"covered": {"rev-vdW-DF2": 0.6, "r²SCAN+rVV10": 0.65, "optB88-vdW": 0.65, "RPBE": 0.63, "range": "0.05 eV, 8% of their mean size (0.05 eV without RPBE)"}, "clean": {"rev-vdW-DF2": 0.65, "r²SCAN+rVV10": 0.64, "optB88-vdW": 0.69, "RPBE": 0.66}}, "top_above_the_free_molecule_eV": {"covered": {"rev-vdW-DF2": -0.83, "r²SCAN+rVV10": -0.99, "optB88-vdW": -0.81, "RPBE": 0.21, "range": "1.20 eV, 169% of their mean size (0.18 eV without RPBE)", "signs": "differ, but only by RPBE's"}, "clean": {"rev-vdW-DF2": -1.1, "r²SCAN+rVV10": -1.36, "optB88-vdW": -1.04, "RPBE": -0.39}}, "rise_of_the_top_from_the_clean_face_eV": {"rev-vdW-DF2": 0.27, "r²SCAN+rVV10": 0.37, "optB88-vdW": 0.23, "RPBE": 0.59, "range": "0.36 eV, 99% of their mean size (0.14 eV without RPBE)", "signs": "agree"}, "entrance": "PET-MAD pressed the molecule through the layer onto the slab and lifted it off in several ways, and DFT relaxed only the highest point of the lowest one or two, with the height of its centre held and springs that keep its bonds from stretching far, which can raise it. A point whose layer then moved by over 0.8 Å is passed over, so the easiest way in may be lower. It lay 6.6 Å from the slab, and at -0.23 eV against the free molecule in rev-vdW-DF2. So no clear barrier over the gas was seen, but the potential may hide one further in. The layer moved by up to 0.5 Å in that relaxation, so a point further in may lie higher.", "rates": {"about": "By transition-state theory, at kT/h over the highest in free energy of the top and the two sides, with no tunnelling, diffusion or count of equivalent paths. Where two fragments meet, a constant is per site, and is to be multiplied by both coverages. The adsorbate's atoms vibrate harmonically on a rigid slab, with imaginary modes and those under 50 cm⁻¹ raised to that, which understates the entropy of what is loosely bound. They leave out the layer's own vibrations and the entropy of its arrangements. The products apart have no energy here, so no rise to them is counted.", "°C": [200, 300, 400], "forward": {"rev-vdW-DF2_zero_point_change_to_the_top_eV": -0.09, "rev-vdW-DF2_prefactor_over_the_top_at_300_°C_per_s": "1.6e+13", "log10_rate_constant_per_s": {"rev-vdW-DF2": [7.7, 8.7, 9.5], "r²SCAN+rVV10": [7.2, 8.3, 9.1], "optB88-vdW": [7.2, 8.4, 9.1], "RPBE": [7.4, 8.5, 9.3], "range": [0.5, 0.4, 0.4], "range_without_RPBE": [0.5, 0.4, 0.4]}}, "from_the_gas": {"about": "Of an ideal gas that is trapped at every collision, and then either leaves or takes this step, on 15 sites a nm². It assumes a free way to where the path begins, which may be a ready hole in the layer, so the real chance may be orders of magnitude lower.", "collisions_per_site_and_s_at_10_Pa": [8600.0, 7800.0, 7200.0], "log10_chance_per_collision_if_the_way_in_is_free": {"rev-vdW-DF2": [0.0, 0.0, 0.0], "r²SCAN+rVV10": [0.0, 0.0, 0.0], "optB88-vdW": [0.0, 0.0, 0.0], "RPBE": [-6.5, -6.1, -5.8], "range": [6.5, 6.1, 5.8], "range_without_RPBE": [0.0, 0.0, 0.0]}}}, "in_rev-vdW-DF2": {"apart": {"AlH3(N(CH3)3)*": "Al to 4 Al and 1 Cu; H to 1 Al (×3)", "H*": "H to 1 Al"}, "along_the_path": {"before": {"eV_against_the_top_on_the_structures_mesh": -0.6, "parting_Al1–H17_Å": 1.81, "bonded": "Al to 4 Al and 1 Cu; H to 1 Al (×3)"}, "top": {"eV_against_the_top_on_the_structures_mesh": 0.0, "parting_Al1–H17_Å": 2.89, "bonded": "Al to 4 Al and 1 Cu; H to 1 Al (×2); H to 2 Al"}, "after": {"eV_against_the_top_on_the_structures_mesh": -0.27, "parting_Al1–H17_Å": 3.33, "bonded": "Al to 4 Al and 1 Cu; H to 1 Al (×2); H to 2 Al"}}, "at_the_top": {"bonds_to_the_slab_Å": {"Al1–Cu(s)": [2.55], "Al1–Al(s)": [2.68, 2.77, 2.77, 2.8], "H15–Al(s)": [1.78], "H16–Al(s)": [1.79], "H17–Al(s)": [1.79, 2.0]}, "own_bonds_Å": {"Al1–N6": 2.16, "C2–N6": 1.48, "N6–C7": 1.48, "N6–C11": 1.48, "Al1–H15": 1.76, "Al1–H16": 1.79}, "bader_charge_e": -1.13, "bader_charges_e": {"Al1": 1.4, "C2": 0.28, "N6": -1.11, "C7": 0.29, "C11": 0.28}, "work_function_eV": {"the_layer_alone": 2.96, "with_it": 2.5}, "wavenumbers_cm-1": "290i 54 60 72 110 147 168 230 238 254 279 285 301 412 419 457 530 593 678 792 987 991 1034 1055 1075 1076 1146 1164 1179 1201 1230 1233 1256 1383 1386 1417 1424 1425 1429 1444 1448 1455 2904 2908 2917 2993 2996 3005 3027 3033 3044", "to_the_nearest_spectators_Å": ["H16–H(l) 2.14", "C2–H(l) 3.17"], "structure_Å": "Al1 0.00 0.00 1.20; C2 -1.31 1.31 3.51; H3 -2.23 1.22 2.92; H4 -1.57 1.41 4.58; H5 -0.78 2.21 3.17; N6 -0.46 0.12 3.30; C7 0.79 0.26 4.07; H8 1.33 1.15 3.73; H9 0.57 0.35 5.15; H10 1.43 -0.62 3.90; C11 -1.19 -1.10 3.71; H12 -0.56 -1.98 3.54; H13 -2.10 -1.20 3.10; H14 -1.46 -1.04 4.78; H15 0.95 1.47 1.36; H16 1.53 -0.90 1.46; H17 0.45 -2.81 0.73; Cu(s) 0.15 -0.18 -1.34; Al(s) -1.82 1.28 -0.29; Al(s) 1.66 1.66 -0.27; Al(s) -1.20 -2.10 -0.14; Al(s) 1.99 -1.39 -0.19; Al(s) 0.99 -4.01 -0.49; H(l) 1.71 -2.63 2.72; H(l) -2.91 3.91 2.64"}}, "notes": ["Some of the clean face's values are from a cell of another width."], "run_times": ["a search for a fragment's layers with the learned potential PET-MAD (245 atoms): 4,345 s on 16 vCPUs (AMD EPYC).", "anneals by molecular dynamics, and relaxations with a learned potential, and not DFT (164 atoms): 120 s on one shared H100.", "relaxations with a learned potential, and not DFT (164 atoms): 2 s on one shared H100.", "rev-vdW-DF2 relaxation of a slab in our DFT code, 5 runs (164 atoms): 231 to 339 s each on 16 vCPUs (AMD EPYC, Intel Xeon).", "rev-vdW-DF2 single point on a slab in our DFT code, with a search for lower electronic states, 4 runs (164 to 181 atoms): 42 to 429 s each on 16 vCPUs (AMD EPYC, Intel Xeon).", "a search for a fragment's poses with the learned potential PET-MAD (127 atoms): 2,120 s on 16 vCPUs (Intel Xeon).", "a search for a step's saddles with the learned potential PET-MAD, 2 runs (127 to 181 atoms): 2,092 to 2,931 s each on 16 vCPUs (AMD EPYC, Intel Xeon).", "a search for a fragment's poses among spectators with the learned potential PET-MAD (181 atoms): 4,038 s on 16 vCPUs (AMD EPYC).", "rev-vdW-DF2 search for a saddle and its ends in our DFT code, with the learned potential PET-MAD choosing the steps (181 atoms): 1,130 s on 16 vCPUs (AMD EPYC).", "r²SCAN+rVV10 single point on a slab in our DFT code, with a search for lower electronic states, 2 runs (164 to 181 atoms): 258 to 453 s each on 16 vCPUs (AMD EPYC, Intel Xeon).", "optB88-vdW single point on a slab in our DFT code, with a search for lower electronic states, 2 runs (164 to 181 atoms): 101 to 217 s each on 16 vCPUs (Intel Xeon).", "RPBE single point on a slab in our DFT code, with a search for lower electronic states, 2 runs (164 to 181 atoms): 62 to 65 s each on 16 vCPUs (AMD EPYC).", "rev-vdW-DF2 force constants of an adsorbate by finite differences in our DFT code, 3 runs (181 atoms): 812 to 1,606 s each on 16 vCPUs (AMD EPYC, Intel Xeon)."]}